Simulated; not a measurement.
{"film": "amorphous In–Ga–Zn oxide (In:Ga:Zn = 1:3:6)", "defect": "an oxygen vacancy", "method": "Plane-wave PAW DFT in VASP 6.6.1, with the potentials In_d, Ga_d_GW, Zn, O and H, at 450 eV, in a periodic amorphous cell of about 72 metal atoms, made self-consistent at the one k-point (¼, ¼, ¼). Each run begins with a rough one in PBEsol, which in a charged cell gives a BRMIX warning, as it starts from neutral atoms. Every run is a single point at a structure that r²SCAN relaxed in our DFT code, in a cell that a learned potential had quenched. A defect's structure is a minimum from a search about one site. It needn't be the lowest there, nor its charge the stable one. The cell has one defect for about 100 O, and a uniform background cancels any charge. Its O are matched to the perfect film's by the least movement, which also names any vacant site, and a distance from the defect is from the nearest of that site and its H. r²SCAN and LAK are meta-GGAs, and HSE06 is a screened hybrid. A hyperfine coupling, as ESR or ENDOR sees it, is between the cell's one unpaired electron and a nucleus, with the atoms at rest, scalar relativity and no spin–orbit coupling. It has an isotropic (Fermi contact) part and a dipolar one, and its principal values include both. The core's polarisation is included for O, and left out for the metals. The nuclear g-factors are 5.586 for ¹H, −0.758 for ¹⁷O, 1.231 for ¹¹⁵In, 1.344 for ⁶⁹Ga and 0.350 for ⁶⁷Zn, from PySCF's table. An atom's spin is that within its own sphere, so the atoms' spins add up to less than one, and H's small sphere holds only about 37% of a neutral H atom's. The spread is the share of the atoms over which the spin lies, by the participation ratio of their spins' sizes. The pattern's standard deviation is that in field of all the ESR lines together, resolved splittings included, from the couplings of all the cell's In, Ga and H, taken as those isotopes, over all directions, at a g of 2 and in a much greater field. It isn't one line's width, and where one nucleus gives most of it, ESR may see separate lines. In, Ga and Zn count as bonded to O within 2.65, 2.35 and 2.5 Å, and to H within 2.45, 2.2 and 2.25, and H to O within 1.3.", "film's_making": "The film is modelled by 8 cubic, periodic and stoichiometric cells of 154 atoms, with no surface and no hydrogen of their own. A learned potential cooled each from a melt, at 10 K/ps from 1,900 to 700 K, at no pressure. r²SCAN relaxed the cells to zero pressure, though a cube keeps a shear stress of about 1 GPa, and aged them: it put a vacancy (neutral, and +2) or a proton at each O, or a hydride beside each metal atom, relaxed, undid that and relaxed again, and kept any form that was over 0.04 eV lower with no O–O or metal–metal bond. A wider search can still find lower ones. A sputtered or ALD film isn't made so, and its structure may differ.", "known_errors": "Such a form is almost never the stable one, and many sites have none. Of about 2,100, 99% lay over the mean of the two neighbouring charges in HSE06, and a neutral H atom by 1.7 to 3.2 eV. In eight small radicals in r²SCAN, each element's largest principal values were on average within 3% of those of PySCF with all electrons. In another, whose spin lies in a p orbital of O, r²SCAN's isotropic part there was 50% too large, and HSE06's 4%. At a Zn with spin in its d shell, the core's term that is left out can exceed the isotropic coupling. In six defects' cells in r²SCAN, four k-points moved the largest isotropic coupling by at most 3%, though in three the gap closed, so a larger cell, which wasn't tried, might not hold the electron so. LAK's and HSE06's values are at r²SCAN's structure, and would differ at their own. No second code has repeated a film.", "lab_check": "Against the largest principal values at ten nuclei, of interstitial Zn in ZnSe, H in CaF₂, muonium in MgO and the radicals ZnH, GaO and InO, HSE06's median miss was 5%, with eight within 30%, which passes our bars of 15% and three quarters. r²SCAN's was 5%, and LAK's 6%. But the only Ga and In among them, in GaO and InO, were 46 and 68% too small in HSE06, 30 and 44% in r²SCAN, and 10 and 12% in LAK. We found no measured coupling of a vacancy, or in a film.", "series": "Hyperfine couplings: oxygen vacancies in amorphous In–Ga–Zn oxide (In:Ga:Zn = 1:3:6)", "cell": {"name": "cell 4, site 108", "atoms_with_no_defect": "In7 Ga21 Zn42 O84", "side_Å": 12.47, "film's_density_g/cm³": 5.44}, "charge": "+1", "metals_about_the_vacant_site_in_the_perfect_film": "InGa2Zn", "atoms_within_4_Å_of_the_defect_or_described_below,_by_their_numbers_in_this_cell,_xyz_in_Å": "the vacant site: 0.00 0.00 0.00; Ga 20: 0.78 -1.51 -0.16; Zn 37: -2.16 0.17 0.24; O 126: 0.35 2.30 -0.98; In 0: 1.09 1.87 1.37; O 93: 0.04 -2.19 -1.71; O 73: -0.22 -2.55 1.12; O 97: 2.61 1.02 0.33; Ga 12: 0.11 1.32 -2.50; O 135: -2.54 -1.49 -0.61; Ga 21: -1.55 -1.49 -2.21; O 147: -1.38 0.22 -2.79; O 103: 2.63 -1.64 -0.59; O 82: -2.51 1.73 -0.83; O 122: 0.49 0.89 3.04; O 124: -2.44 0.83 1.96; O 114: 1.36 0.17 -3.16; Zn 32: -1.23 0.20 3.28; Zn 35: -1.31 3.34 -0.42; Zn 54: -2.00 -3.21 0.26; O 139: -0.28 3.47 1.52; Zn 57: 3.83 -0.52 0.73; Zn 53: 0.69 -4.22 1.55; In 5: 3.91 -3.35 -0.01", "about_this_form": ["A wider search in r²SCAN has since found a lower form at this site and charge."], "electrons": "one more than O²⁻, OH⁻, H⁻ and H₂ need", "spin's_spread": {"r²SCAN": 0.042, "LAK": 0.043, "HSE06": 0.036}, "atom_with_the_most_spin_in_its_sphere": {"r²SCAN": "Ga 20", "LAK": "Ga 20", "HSE06": "Ga 20"}, "nuclei,_which_are_any_H_and_the_atoms_with_the_most_spin_or_contact_density": [{"nucleus": "⁶⁹Ga of atom 20", "neighbours": "O at 1.85, 1.91 and 1.92 Å; nearest metal Ga at 3.11 Å", "from_the_defect_Å": 1.71, "in_the_perfect_film": "O at 1.84, 1.87, 1.87 and 1.87 Å; nearest metal Ga at 3.02 Å", "moved_from_there_Å": 0.21, "spin_in_s,_p_and_d": {"r²SCAN": "0.117 0.093 0.006", "LAK": "0.120 0.091 0.004", "HSE06": "0.122 0.095 0.008"}, "isotropic_coupling_MHz": {"r²SCAN": 2292, "LAK": 2383, "HSE06": 2352}, "principal_values_MHz": {"r²SCAN": [2231, 2234, 2412], "LAK": [2317, 2320, 2512], "HSE06": [2288, 2290, 2477]}}, {"nucleus": "¹⁷O of atom 73", "neighbours_(and_how_many_O_each_metal_has)": "Ga at 1.92 Å (3 O), Zn at 1.95 Å (4 O), Zn at 2.09 Å (4 O), Zn at 2.11 Å (4 O)", "from_the_defect_Å": 2.79, "in_the_perfect_film": "Ga at 1.87 Å (4 O), Zn at 1.95 Å (4 O), Zn at 2.10 Å (4 O), Zn at 2.11 Å (4 O)", "moved_from_there_Å": 0.14, "spin_in_s,_p_and_d": {"r²SCAN": "0.010 0.056 0.000", "LAK": "0.010 0.063 0.000", "HSE06": "0.010 0.054 0.000"}, "isotropic_coupling_MHz": {"r²SCAN": -89, "LAK": -92, "HSE06": -91}, "principal_values_MHz": {"r²SCAN": [-78, -78, -112], "LAK": [-80, -80, -114], "HSE06": [-80, -80, -114]}}, {"nucleus": "¹⁷O of atom 93", "neighbours_(and_how_many_O_each_metal_has)": "Ga at 1.81 Å (4 O), Ga at 1.85 Å (3 O), Zn at 2.00 Å (4 O)", "from_the_defect_Å": 2.78, "in_the_perfect_film": "Ga at 1.81 Å (4 O), Ga at 1.84 Å (4 O), Zn at 1.99 Å (4 O)", "moved_from_there_Å": 0.12, "spin_in_s,_p_and_d": {"r²SCAN": "0.004 0.044 0.000", "LAK": "0.004 0.046 0.000", "HSE06": "0.004 0.043 0.000"}, "isotropic_coupling_MHz": {"r²SCAN": -34.5, "LAK": -35.8, "HSE06": -36.3}, "principal_values_MHz": {"r²SCAN": [-25.0, -25.4, -53.1], "LAK": [-26.6, -26.9, -54.0], "HSE06": [-26.8, -27.3, -54.7]}}, {"nucleus": "⁶⁷Zn of atom 37", "neighbours": "O at 1.86, 1.91 and 1.93 Å; nearest metal Ga at 3.03 Å", "from_the_defect_Å": 2.18, "in_the_perfect_film": "O at 1.87, 1.97, 1.98 and 2.02 Å; nearest metal Ga at 3.02 Å", "moved_from_there_Å": 0.19, "spin_in_s,_p_and_d": {"r²SCAN": "0.005 0.010 0.007", "LAK": "0.003 0.010 0.009", "HSE06": "0.006 0.011 0.006"}, "isotropic_coupling_MHz": {"r²SCAN": 23.4, "LAK": 15.1, "HSE06": 23.9}, "principal_values_MHz": {"r²SCAN": [20.0, 21.4, 28.8], "LAK": [11.3, 12.9, 21.2], "HSE06": [20.6, 21.8, 29.4]}}, {"nucleus": "⁶⁷Zn of atom 53", "neighbours": "O at 1.90, 1.95, 2.05 and 2.07 Å; nearest metal Zn at 2.83 Å", "from_the_defect_Å": 4.55, "in_the_perfect_film": "O at 1.90, 1.95, 2.04 and 2.07 Å; nearest metal Zn at 2.85 Å", "moved_from_there_Å": 0.12, "spin_in_s,_p_and_d": {"r²SCAN": "0.004 0.002 0.001", "LAK": "0.004 0.002 0.001", "HSE06": "0.004 0.002 0.001"}, "isotropic_coupling_MHz": {"r²SCAN": 18.7, "LAK": 16.8, "HSE06": 16.1}, "principal_values_MHz": {"r²SCAN": [17.9, 18.2, 19.8], "LAK": [16.0, 16.4, 18.0], "HSE06": [15.5, 15.7, 17.2]}}, {"nucleus": "¹¹⁵In of atom 5", "neighbours": "O at 2.05, 2.09, 2.14, 2.18 and 2.20 Å; nearest metal Zn at 2.92 Å", "from_the_defect_Å": 5.15, "in_the_perfect_film": "O at 2.06, 2.09, 2.15, 2.15 and 2.19 Å; nearest metal Zn at 2.96 Å", "moved_from_there_Å": 0.04, "spin_in_s,_p_and_d": {"r²SCAN": "0.002 0.001 0.001", "LAK": "0.002 0.001 0.001", "HSE06": "0.002 0.001 0.001"}, "isotropic_coupling_MHz": {"r²SCAN": 61.8, "LAK": 49.7, "HSE06": 51.2}, "principal_values_MHz": {"r²SCAN": [59.5, 60.1, 65.6], "LAK": [47.4, 48.0, 53.7], "HSE06": [48.9, 49.3, 55.3]}}], "ESR_pattern's_standard_deviation_mT": {"whole": {"r²SCAN": 91.9, "LAK": 95.5, "HSE06": 94.2}, "without_the_nucleus_that_adds_most": {"r²SCAN": 7.6, "LAK": 6.6, "HSE06": 6.4}}, "run_times": ["r²SCAN single point with spin, and hyperfine couplings, in VASP (153 atoms): 1,849 s on 16 vCPUs (AMD EPYC).", "LAK single point with spin, and hyperfine couplings, in VASP (153 atoms): 1,648 s on 16 vCPUs (Intel Xeon).", "HSE06 single point with spin, and hyperfine couplings, in VASP (153 atoms): 3,420 s on 32 vCPUs (Intel Xeon)."]}